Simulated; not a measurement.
{"formula": "BaMn2CmO6", "space_group": "P4/mmm", "property": "band gap", "method": {"name": "HSE06, without phonons or spin–orbit coupling", "program": "dft"}, "notes": ["HSE06 exaggerates a metal's splitting of the spins, and can make a half-metal of one that really has no such gap, or no moments.", "The calculation keeps the crystal's symmetry, so it could miss a gap that needs orbitals or charges to order, or atoms to pair.", "The remaining notes are on the crystal's structure and ground state.", "Nearly all the compounds of Cm from which the hull is built are copies of like elements' compounds, so a missing competing phase is likelier than usual.", "r²SCAN+U can choose the wrong magnetic order, or give one to a crystal that really has none."], "caution": "Some of these results are doubtful; see the notes after them.", "structure": {"cell": {"a": 3.893, "c": 7.764}, "sites": [["Ba", "1a", 0, 0, 0], ["Mn", "2h", 0.5, 0.5, 0.2542], ["Cm", "1b", 0, 0, 0.5], ["O", "1c", 0.5, 0.5, 0], ["O", "1d", 0.5, 0.5, 0.5], ["O", "4i", 0, 0.5, 0.2735]], "relaxed_in": "r²SCAN+U (U = 1.7 eV on Mn)", "starting_structure": "a calculated one, made by putting other elements into a structure from the Materials Project or the Crystallography Open Database, with its cell estimated from like compounds, by learned potentials and a fit to DFT's volumes"}, "values": {"band_gap_eV": 0.0, "gap_of_one_spin_eV": 3.55, "sizes_of_the_largest_moments_within_atomic_spheres_μB": {"Cm": 6.67, "Mn": 3.12}}, "ground_state": {"method": "r²SCAN+U", "program": "dft", "energy_above_hull_meV_per_atom": 32, "band_gap_eV": 0.0, "band_gap_with_spin_orbit_eV": 0.0, "magnetic_order": "ferrimagnetic"}, "notes_on_the_results": {"notes": ["It is a half-metal in HSE06: the spin of the negative moments has a gap of 3.55 eV, with the Fermi level about 1.4 eV above the gap's lower edge.", "In r²SCAN+U it is a half-metal too.", "The remaining notes are on the crystal's structure and ground state.", "The Mn ions lie on a symmetry axis and, by a rough count from the net moment, may have their d level partly filled, and no run started from a Jahn–Teller distortion that alternates from ion to ion. So r²SCAN+U could have missed a gap that needs such a distortion, or an order of the orbitals or charges.", "The crystal comes out as a metal with its U, which suits insulators: a U favours moments, and an order of charges or orbitals that would open a gap can be missed."], "on_the_method": {"known_error": "In our tests HSE06 and r²SCAN disagreed on which magnets are half-metals, as on Co₂MnSi and Co₂FeSi, and we have no test of one spin's gap against measurement."}}, "run_times": {"this_property": ["HSE06 single point with band energies, 4 runs (10 atoms, 128 k-points, bands at 4 k-points, spin-polarised): 70 s to 3.0 min each on 16 vCPUs, summing to 7.6 min.", "PBEsol+U single point, 7 runs (10 atoms, 18 k-points, spin-polarised): 4 to 11 s each on 4 vCPUs, summing to 45 s.", "PBEsol+U search for the lowest filling of the orbitals (10 atoms, 18 k-points, spin-polarised, light settings): 13 s on 4 vCPUs (Intel Xeon 6975P-C).", "Together these used 2.1 vCPU-hours."]}}